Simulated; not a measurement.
{"step": "CH3CH* + O* → CH2CH* + OH*", "face": "Ru(10-15)", "about": "Part of a network of reactions for the thermal atomic layer deposition of Ru on itself. The slab was cut from the crystal at rev-vdW-DF2's lattice (a = 2.711, c = 4.276 Å), and is 7.2 Å thick, with its lowest 50% of atoms held. It has narrow (0001) terraces, between steps of both close-packed sorts. In rev-vdW-DF2's tests of this slab with Cl, CO and an adatom, a finer k-mesh than the energies' moved an energy of adsorption by up to 0.01 eV (0.6%), a wider cell (where the site was the same) by 0.01 eV (0.6%), and more held layers by 0.13 eV (7.0%), where the percentages are of those energies' mean size.", "method": "Plane-wave PAW DFT in our DFT code. rev-vdW-DF2 made the structures and vibrations, from starts that learned potentials proposed, and r²SCAN+rVV10, optB88-vdW and RPBE are single points on those structures. optB88-vdW is close kin to rev-vdW-DF2, so their agreement shows little, and RPBE has no dispersion, so it binds large fragments too weakly. A star marks what is adsorbed. Each fragment is alone in its cell on a clean face, where a film that grows is crowded and rough. Energies are electronic, with no zero-point energy unless they say so. The slab is Ru80, with its lowest 40 atoms held, in a cell of 1.35 nm² by 25 Å, with a dipole correction. Its k-mesh is 2×2 shifted for structures and 3×3 for energies, which are extrapolated from a Gaussian smearing of 0.2 eV. Each energy had a search for lower electronic states. rev-vdW-DF2's also tested for a magnet, and the other methods have spin only where it found one. Wavenumbers are with the slab held still, so by the reduced mass the stretch of a bond to one of its atoms is too low, by up to about half where that atom is much the lighter. Reactants and products are each at their lowest found, and apart, from runs that aren't among those timed here. Atoms count as bonded within 1.22 times the sum of their covalent radii plus 0.1 Å, and hollows of different stacking aren't told apart.", "search": "The learned potential PET-MAD began 18 scans and 40 guesses with the bonds half made, and refined the lowest, which it also tried at 24 other places. Another learned potential climbed from 32 copies of the lowest tops. DFT tried 4 of the lowest paths, and a lower one may exist. Moves between sites and conformers are taken to be faster than the step. One calculator jumped between all these structures, which is the likely cause of any warning on its trajectory's energy.", "known_errors": ["Against 15 barriers of small molecules on Ru, Rh, Ir and NiAl, derived from measurements (three are those of functionals that match molecular beams, one of them RPBE), the mean absolute error was 0.41 eV (46% of the mean size) in rev-vdW-DF2, 0.50 (55%) in r²SCAN+rVV10, 0.35 (39%) in optB88-vdW and 0.16 (18%) in RPBE. On average rev-vdW-DF2 put the 7 from the gas 0.56 eV (77%) too low, the 5 splittings on the surface 0.29 eV (31%) too low and the 3 recombinations 0.28 eV (22%) too high. In rev-vdW-DF2, 29 differences between them of over 0.2 eV (0.87 on average) were 58% off, and 86% had the right sign. So rev-vdW-DF2 missed our pass mark (0.2 eV and 25%, with differences under 50% off and 85% right in sign). RPBE met it. Trends between faces are barely tested. No measured case had a halogen, a precursor or a large ligand, or was on Mo or a silicide.", "A random 162 steps were searched again on PET-MAD alone, about three times as hard and from another seed. In rev-vdW-DF2 its top was over 0.1 eV lower (about 14% of a typical barrier) in 24, and that much higher in 11. Only 10 of the lower ones were converged saddles that lead to the products, and those were at most 0.5 eV lower.", "As a test of the program alone, VASP made r²SCAN+rVV10 single points on the same structures for 1099 steps of smaller fragments without spin. Its barriers differed from our DFT code's by a mean 0.004 eV (0.6% of their mean size), and by at most 0.03."], "outcome": "The top is a saddle that was converged on DFT's forces, with a negative curvature along its mode. DFT relaxations from its two sides gave the structures before and after it. Those could stop at 0.05 eV/Å, so either may be a shelf and no true minimum.", "top_above_the_reactants_eV": {"rev-vdW-DF2": 1.49, "r²SCAN+rVV10": 1.5, "optB88-vdW": 1.58, "RPBE": 1.7, "range": "0.21 eV, 13% of their mean size (0.09 eV without RPBE)"}, "reaction_energy_eV": {"rev-vdW-DF2": 0.01, "r²SCAN+rVV10": -0.07, "optB88-vdW": 0.22, "RPBE": 0.39, "range": "0.46 eV, 267% of their mean size (0.29 eV without RPBE)", "signs": "differ"}, "rates": {"about": "By transition-state theory, at kT/h over the highest in free energy of the top and the two sides, with no tunnelling, diffusion or count of equivalent paths. Where two fragments meet, a constant is per site, and is to be multiplied by both coverages. The adsorbate's atoms vibrate harmonically on a rigid slab, with imaginary modes and those under 50 cm⁻¹ raised to that, which understates the entropy of what is loosely bound.", "°C": [200, 300, 400], "forward": {"rev-vdW-DF2_zero_point_change_to_the_top_eV": -0.11, "rev-vdW-DF2_prefactor_over_the_top_at_300_°C_per_s": "8.1e+11", "log10_rate_constant_per_s": {"rev-vdW-DF2": [-2.8, -0.2, 1.6], "r²SCAN+rVV10": [-3.0, -0.4, 1.5], "optB88-vdW": [-3.8, -1.1, 0.9], "RPBE": [-5.0, -2.1, 0.0], "range": [2.2, 1.9, 1.6], "range_without_RPBE": [1.0, 0.9, 0.7]}}, "backward": {"rev-vdW-DF2_zero_point_change_to_the_top_eV": 0.0, "rev-vdW-DF2_prefactor_over_the_top_at_300_°C_per_s": "4.3e+12", "log10_rate_constant_per_s": {"rev-vdW-DF2": [-3.2, -0.4, 1.5], "r²SCAN+rVV10": [-4.2, -1.2, 0.8], "optB88-vdW": [-1.9, 0.6, 2.4], "RPBE": [-1.3, 1.1, 2.8], "range": [2.9, 2.3, 2.0], "range_without_RPBE": [2.3, 1.8, 1.6]}}}, "in_rev-vdW-DF2": {"apart": {"CH3CH*": "C to 2 Ru", "O*": "O to 2 Ru", "CH2CH*": "C to 3 Ru; H to 1 Ru (×2); C to 2 Ru", "OH*": "O to 2 Ru"}, "along_the_path": {"before": {"eV_against_the_top_on_the_structures_mesh": -1.16, "parting_C3–H6_Å": 1.1, "forming_H6–O7_Å": 3.42, "bonded": "C to 2 Ru; O to 3 Ru"}, "top": {"eV_against_the_top_on_the_structures_mesh": 0.0, "parting_C3–H6_Å": 1.5, "forming_H6–O7_Å": 1.27, "bonded": "C to 2 Ru; C to 1 Ru; H to 1 Ru; O to 3 Ru"}, "after": {"eV_against_the_top_on_the_structures_mesh": -0.72, "parting_C3–H6_Å": 2.88, "forming_H6–O7_Å": 0.97, "bonded": "C to 2 Ru; C to 1 Ru; O to 3 Ru"}}, "at_the_top": {"bonds_to_the_slab_Å": {"C1–Ru(s)": [2.03, 2.11], "C3–Ru(s)": [2.23], "H6–Ru(s)": [1.85], "O7–Ru(s)": [2.04, 2.07, 2.17]}, "own_bonds_Å": {"C1–H2": 1.1, "C1–C3": 1.47, "C3–H4": 1.1, "C3–H5": 1.1}, "bader_charge_e": -0.98, "bader_charges_e": {"C1": -0.33, "H2": 0.06, "C3": -0.22, "H4": 0.04, "H5": 0.05, "H6": 0.36, "O7": -0.94}, "work_function_eV": {"clean": 4.87, "with_it": 4.64}, "d_band_centre_of_the_bonded_atoms_when_clean_eV": -1.38, "largest_move_of_a_slab_atom_Å": 0.18, "wavenumbers_cm-1": "1435i 103 199 279 312 354 426 480 557 625 755 912 959 1009 1086 1170 1398 1557 2940 3008 3024", "structure_Å": "C1 0.00 0.00 1.30; H2 -1.06 -0.17 1.51; C3 0.74 0.94 2.14; H4 0.13 1.46 2.91; H5 1.72 0.63 2.51; H6 1.33 2.21 1.58; O7 1.64 3.24 0.91; Ru(s) 0.61 1.56 0.01; Ru(s) 1.01 -1.04 -0.12; Ru(s) 2.73 3.23 -0.85; Ru(s) 0.32 4.40 -0.11"}}, "run_times": ["a search for a fragment's poses with the learned potential PET-MAD (86 atoms): 342 s on 16 vCPUs (Intel Xeon).", "a search for a step's saddles with the learned potential PET-MAD (87 atoms): 1,115 s on 16 vCPUs (AMD EPYC).", "rev-vdW-DF2 search for a saddle and its ends in our DFT code, with the learned potential PET-MAD choosing the steps, 2 runs (87 atoms): 1,152 to 1,650 s each on 16 vCPUs (AMD EPYC, Intel Xeon).", "rev-vdW-DF2 relaxation of a slab in our DFT code (80 atoms): 45 s on 16 vCPUs (AMD EPYC).", "rev-vdW-DF2 single point on a slab in our DFT code, with a search for lower electronic states, 3 runs (80 to 87 atoms): 31 to 870 s each on 16 vCPUs (AMD EPYC, Intel Xeon).", "r²SCAN+rVV10 single point on a slab in our DFT code, with a search for lower electronic states, 2 runs (80 to 87 atoms): 170 to 272 s each on 16 vCPUs (AMD EPYC).", "optB88-vdW single point on a slab in our DFT code, with a search for lower electronic states, 2 runs (80 to 87 atoms): 45 to 149 s each on 16 vCPUs (AMD EPYC, Intel Xeon).", "RPBE single point on a slab in our DFT code, with a search for lower electronic states, 2 runs (80 to 87 atoms): 39 to 71 s each on 16 vCPUs (AMD EPYC).", "searches for saddles and their ends with a learned potential, and not DFT (87 atoms): 19 s on one shared H100.", "rev-vdW-DF2 force constants of an adsorbate by finite differences in our DFT code, 2 runs (87 atoms): 397 to 538 s each on 16 vCPUs (AMD EPYC)."]}